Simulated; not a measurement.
{"formula": "NbN", "space_group": "P-6m2", "property": "surface energy and work function", "of": {"face": "(1 0 -1 0)", "terminations": ["Nb, with N at 0.85 Å beneath it as cut", "N, with Nb at 0.85 Å beneath it as cut"]}, "method": {"name": "r²SCAN on a slab", "program": "dft", "known_error": "In our r²SCAN tests, work functions were 0.2 eV too low on average and up to 0.7 (37 faces of 16 crystals), and five elements' mean surface energies within 21% of measurement; compounds' are untested."}, "notes": ["The surface stress is rough: in our test on one face of a metal, it went from 0.8 to 1.9 N/m with the mesh and the thickness.", "The cut breaks 23.5 Nb–N (2.23 Å) and 23.5 Nb–Nb (2.95 Å) bonds per nm², for the two new faces together.", "The slab's two sides differ, so its energy and stress are their means, and any pair of numbers is in the order of the terminations.", "The slab is bare and stoichiometric. A learned potential (PET-OMat) chose its cut and starting positions, from which r²SCAN relaxed it, with its middle held. A reconstruction may have been missed, and no other thickness was tried.", "The remaining notes are on the crystal's structure and ground state.", "A real form can lie above another if it is made at high pressure or temperature. DFT can also misrank two forms, as r²SCAN puts rutile above anatase, and hcp Co above bcc."], "values": {"mean_surface_energy_J_per_m2": 2.88, "work_function_eV": [5.3, 5.5], "mean_tensile_surface_stress_averaged_over_directions_N_per_m": 5.8, "outer_atoms_move_out_from_slab_middle_A": [{"Nb": -0.02}, {"N": -0.2}]}, "measured": ["Measured on NbN (phase not stated): work function 3.92 eV."], "structure": {"cell": {"a": 2.953, "c": 2.877}, "sites": [["Nb", "1a", 0, 0, 0], ["N", "1d", "1/3", "2/3", 0.5]], "relaxed_in": "r²SCAN", "starting_structure": "a calculated one from the Materials Project", "slab": {"atoms": 12, "thickness_A": 15.3, "surface_cell": {"a": 2.88, "b": 2.95, "gamma": 90.0}}}, "ground_state": {"method": "r²SCAN", "program": "dft", "energy_above_hull_meV_per_atom": 6, "magnetic_order": "none"}, "notes_on_the_results": {"notes": ["The remaining notes are on the crystal's structure and ground state.", "The crystal lies 6 meV per atom above another structure of this formula, one built by analogy with a form of TaN, in space group P-62m."]}, "run_times": {"this_property": ["The learned potential PET-OMat, first guess at the structure, which DFT may not use (2 atoms): 9 s on 4 vCPUs (AMD EPYC).", "The learned potential PET-OMat, screening and relaxations of candidate slabs, 3 runs (at most 112 atoms): from 23 s (1 face) to 84 s (12 faces) on 16 vCPUs, summing to 2.2 min.", "r²SCAN relaxation in a fixed cell, 3 runs (cell with vacuum): from 43 s (16 atoms, 169 k-points, 5 steps) to 79 s (20 atoms, 104 k-points, 7 steps) on 16 vCPUs (AMD EPYC), summing to 3.3 min.", "r²SCAN single point, 4 runs: from 13 s (2 atoms, 9,386 k-points) to 34 s (2 atoms, 12,274 k-points) on 4 vCPUs (AMD EPYC), summing to 95 s.", "r²SCAN single point, 2 runs (cell with vacuum): 18 s (16 atoms, 361 k-points) and 53 s (20 atoms, 209 k-points) on 16 vCPUs (AMD EPYC).", "Together these used 1.9 vCPU-hours.", "These runs were for 3 cuts of its faces together."]}}